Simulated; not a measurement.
{"formula": "BaNi2Ge", "space_group": "Pmmn", "property": "phonon spectrum", "method": {"name": "harmonic phonons by finite displacements in r²SCAN", "program": "The DFT code for the forces and phonopy 4.13 for the interpolation, with our own scripts for the force constants and sums", "known_error": "In our tests on crystals that r²SCAN makes metals without moments, the entropy at 298 K was typically 2% from the measured one and at worst 13% too low (13 crystals), the highest optical frequency at Γ, without any longitudinal shift, typically 4% and at worst 14% (14), and the zone's boundary wasn't tested."}, "notes": ["The force constants are from frozen waves at 10 distinct wavevectors, on a superlattice that is at least 13 Å across. The softest waves were calculated again with more k-points.", "The electrons are smeared by 0.15 eV, which weakens any anomaly that comes from the Fermi surface.", "The sums over the modes are given whether or not the crystal survives to each temperature, and leave out anharmonicity, thermal expansion and the electrons' part.", "The k-points can move a metal's low modes far: in our tests a denser mesh raised one by half in one metal, and made a large imaginary one real in another.", "An instability that the Fermi surface causes between the calculated wavevectors could be missed, as could a weak one to a uniform strain.", "The Debye temperature is that of a Debye spectrum with the same mean frequency, and can lie far from the usual one, which rests on the sound waves.", "The dispersion's lines are in the reciprocal axes of the conventional cell, and run from Γ up to the wave that doubles the primitive cell. A point with * is interpolated, which is least sure for the lowest branches, and can make a real mode imaginary.", "Wavevectors q are in the reciprocal axes of the conventional cell."], "values": {"has_imaginary_modes": false, "highest_frequency_cm-1": 289, "optical_frequencies_at_gamma_cm-1": [50, 51, 53, 84, 89, 116, 116, 119, 137, 140, 140, 155, 158, 172, 228, 232, 238, 247, 248, 267, 289], "frequencies_at_zone_boundary_cm-1": {"q = (0, 0, 1/2)": [27, 28, 42, 45, 61, 73, 85, 98, 114, 120, 121, 137, 139, 141, 153, 158, 163, 227, 231, 241, 247, 249, 267, 289], "q = (0, 1/2, 0)": [36, 36, 43, 43, 68, 68, 83, 83, 102, 102, 133, 133, 141, 141, 182, 182, 196, 196, 203, 203, 259, 259, 280, 280], "q = (0, 1/2, 1/2)": [50, 50, 58, 58, 77, 77, 82, 82, 95, 95, 136, 136, 142, 142, 182, 182, 196, 196, 204, 204, 259, 259, 280, 280], "q = (1/2, 1/2, 1/2)": [54, 54, 76, 76, 89, 89, 108, 108, 124, 124, 137, 137, 141, 141, 160, 160, 167, 167, 225, 225, 241, 241, 286, 286], "q = (1/2, 1/2, 0)": [54, 54, 78, 78, 86, 86, 95, 95, 130, 130, 138, 138, 141, 141, 160, 160, 166, 166, 225, 225, 238, 238, 286, 286], "q = (1/2, 0, 0)": [61, 61, 72, 72, 84, 84, 109, 109, 114, 114, 127, 127, 143, 143, 165, 165, 166, 166, 217, 217, 266, 266, 274, 274], "q = (1/2, 0, 1/2)": [62, 62, 71, 71, 95, 95, 112, 112, 114, 114, 125, 125, 137, 137, 165, 165, 168, 168, 217, 217, 266, 266, 274, 274]}, "dispersion_cm-1": {"(ζ, 0, 0)": {"ζ = 0": [0, 0, 0, 50, 51, 53, 84, 89, 116, 116, 119, 137, 140, 140, 155, 158, 172, 228, 232, 238, 247, 248, 267, 289], "ζ = 1/8*": [8, 22, 43, 56, 60, 71, 85, 87, 114, 116, 117, 132, 140, 140, 154, 158, 171, 215, 235, 236, 241, 257, 274, 285], "ζ = 1/4*": [27, 38, 65, 73, 73, 81, 86, 110, 111, 118, 118, 126, 137, 143, 149, 156, 170, 197, 213, 245, 246, 266, 276, 279], "ζ = 3/8*": [50, 51, 72, 77, 83, 86, 95, 108, 110, 122, 123, 132, 141, 144, 151, 156, 179, 185, 190, 240, 257, 269, 270, 279], "ζ = 1/2": [61, 61, 72, 72, 84, 84, 109, 109, 114, 114, 127, 127, 143, 143, 165, 165, 166, 166, 217, 217, 266, 266, 274, 274]}, "(0, ζ, 0)": {"ζ = 0": [0, 0, 0, 50, 51, 53, 84, 89, 116, 116, 119, 137, 140, 140, 155, 158, 172, 228, 232, 238, 247, 248, 267, 289], "ζ = 1/8*": [8, 15, 25, 52, 52, 52, 82, 87, 115, 116, 123, 126, 137, 153, 154, 164, 172, 222, 225, 240, 245, 254, 268, 288], "ζ = 1/4*": [17, 28, 45, 50, 53, 59, 83, 83, 111, 113, 119, 129, 138, 150, 169, 173, 174, 209, 218, 229, 252, 257, 272, 286], "ζ = 3/8*": [26, 37, 46, 47, 58, 70, 76, 92, 97, 109, 125, 135, 137, 146, 177, 183, 184, 198, 208, 216, 256, 259, 276, 283], "ζ = 1/2": [36, 36, 43, 43, 68, 68, 83, 83, 102, 102, 133, 133, 141, 141, 182, 182, 196, 196, 203, 203, 259, 259, 280, 280]}, "(0, 0, ζ)": {"ζ = 0": [0, 0, 0, 50, 51, 53, 84, 89, 116, 116, 119, 137, 140, 140, 155, 158, 172, 228, 232, 238, 247, 248, 267, 289], "ζ = 1/8*": [8, 9, 25, 49, 51, 55, 86, 88, 115, 117, 120, 137, 140, 140, 155, 158, 171, 228, 232, 238, 247, 249, 267, 289], "ζ = 1/4*": [16, 17, 46, 48, 50, 58, 86, 91, 115, 119, 120, 137, 139, 141, 154, 158, 168, 227, 231, 239, 247, 249, 267, 289], "ζ = 3/8*": [23, 25, 44, 47, 60, 66, 85, 96, 114, 120, 121, 137, 139, 141, 153, 158, 164, 227, 231, 241, 247, 249, 267, 289], "ζ = 1/2": [27, 28, 42, 45, 61, 73, 85, 98, 114, 120, 121, 137, 139, 141, 153, 158, 163, 227, 231, 241, 247, 249, 267, 289]}}, "density_of_states": {"bin_width_cm-1": 20, "percent_of_modes": [0, 2, 9, 10, 9, 9, 15, 7, 9, 5, 4, 4, 5, 8, 4]}, "mean_frequency_cm-1": 147, "mean_frequency_by_element_cm-1": {"Ba": 75, "Ni": 174, "Ge": 168}, "debye_temperature_of_the_mean_frequency_K": 283, "widest_gap_cm-1": 0, "zero_point_energy_meV_per_atom": 27.4, "vibrational_free_energy_meV_per_atom": {"50 K": 27, "100 K": 21, "200 K": -1, "298 K": -35, "600 K": -182, "1000 K": -436}, "vibrational_entropy_J_per_K_mol_atoms": {"50 K": 5.2, "100 K": 14.3, "200 K": 28.3, "298 K": 37.5, "600 K": 54.5, "1000 K": 67.1}, "isochoric_heat_capacity_J_per_K_mol_atoms": {"50 K": 9.2, "100 K": 17.2, "200 K": 22.4, "298 K": 23.7, "600 K": 24.6, "1000 K": 24.8}, "isochoric_specific_heat_at_298_K_J_per_g_K": 0.29, "mean_on_site_force_constant_N_per_m": {"Ba": 50, "Ni": 118, "Ge": 143}, "rms_displacement_along_one_axis_at_298_K_Å": {"Ba": 0.119, "Ni": 0.097, "Ge": 0.097}, "rms_displacement_along_one_axis_at_0_K_Å": {"Ba": 0.043, "Ni": 0.045, "Ge": 0.042}, "rms_displacement_by_axis_at_298_K_Å": {"Ba": {"a": 0.12, "b": 0.127, "c": 0.109}, "Ni": {"a": 0.083, "b": 0.088, "c": 0.117}, "Ge": {"a": 0.076, "b": 0.087, "c": 0.121}}}, "structure": {"origin_choice": 2, "cell": {"a": 4.128, "b": 6.658, "c": 5.968}, "sites": [["Ba", "2a", 0.25, 0.25, 0.1204], ["Ni", "4e", 0.25, 0.0655, 0.5922], ["Ge", "2b", 0.25, 0.75, 0.3979]], "relaxed_in": "r²SCAN", "starting_structure": "a calculated one from the Open Quantum Materials Database"}, "ground_state": {"method": "r²SCAN", "program": "dft", "energy_above_hull_meV_per_atom": 19, "magnetic_order": "none"}, "notes_on_the_results": {"notes": ["The zone's boundary is listed only where a wave doubles the cell. The softest mode there has 55% of its kinetic energy on Ni, 32% on Ge and 13% on Ba, and moves the atoms mostly along a.", "The spectrum has no gap wider than 6 cm⁻¹."]}, "run_times": {"this_property": ["r²SCAN single point (8 atoms, 576 k-points): 53 s on 4 vCPUs (Intel Xeon).", "r²SCAN single point, 52 runs: from 30 s (8 atoms, 1,440 k-points) to 7.2 min (32 atoms, 144 k-points) on 16 vCPUs (Intel Xeon), summing to 1.8 h.", "phonopy, phonon spectrum and thermal properties from given force constants (8 atoms): 1 s on 4 vCPUs (AMD EPYC).", "phonopy, phonon density of states from given force constants (8 atoms): 1 s on 4 vCPUs (AMD EPYC).", "phonopy, phonon dispersion from given force constants (8 atoms): 2 s on 4 vCPUs (AMD EPYC).", "Together these used 29 vCPU-hours."]}}